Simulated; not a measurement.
{"material": "monolayer GeS on Cu(111)", "family": "contacts to monolayer semiconductors", "design": {"channel": "GeS", "contact": "Cu", "face": null}, "system": "monolayer GeS on Cu(111)", "channel": "GeS", "contact": "Cu", "contact_structure": "fcc", "contact_face": "(111)", "method": "One unstrained sheet on a slab of the contact, relaxed in r²SCAN+rVV10 by our DFT code, with 0.1 eV of Gaussian smearing, from a structure that the learned potential PET-MAD had chosen and relaxed. The free sheet's HSE06 band edges, with spin–orbit shifts from r²SCAN in VASP, are placed by the electrostatic potential at the sheet's innermost atoms. The values are the cells' weighted mean.", "check_against_measurements": {"summary": "Against published spectra of 18 monolayers on clean conductors (such as those of Bruix et al.), hole barriers were 0.20 eV off (root mean square, and 0.64 at worst), and the change from one channel to another 0.13 eV off, while three monolayer transistors' electron barriers (Xing et al. and Liu et al.) were 0.16 to 0.63 eV under the calculated ones. The change from one contact to another is much less sure: in those spectra it was 0.23 eV off, no better than predicting no change (0.20), and in devices, mostly of thicker flakes that were calculated as one sheet, it was 0.34 eV off against 0.42, a gain that rests on one laboratory's series, with only 5 of 14 large calculated changes measured at half their size or more. One more measured contact gave no result, as its relaxation didn't settle. A later comparison, with one spectrum each of MoSSe, WSSe, PtTe₂, phosphorene, arsenene and PbI₂ (such as that of Sakano et al.), was worse: their hole barriers were 0.38 eV off (0.73 for phosphorene), and a change of channel 0.41 eV, against 0.73 for predicting none. Beyond those, only the dichalcogenides of Mo and W, PtSe₂, InSe and GaSe were compared. The other properties, the metallic compounds and most of the other contacts weren't.", "properties": {"electron barrier": {"bar": "missed, with an error of 0.23 eV in a change of contact in spectra, against 0.20 for predicting no change, though it met the bar in devices and, over all the spectra, for a change of channel", "least_change_taken_as_resolved": "0.45 eV"}, "hole barrier": {"bar": "missed, with an error of 0.23 eV in a change of contact in spectra, against 0.20 for predicting no change, though it met the bar in devices and, over all the spectra, for a change of channel", "least_change_taken_as_resolved": "0.45 eV"}}, "failed": {"a barrier's change between two contacts, against spectra": "an error in a change of 0.23 eV, against a bar of 0.40 and 0.20 for predicting no change, though it beat that against devices"}}, "limits": "This is an ideal, clean and static contact to an undoped sheet, unlike a metal that is evaporated straight onto one. The free sheet's edges are moved rigidly, which leaves out the contact's screening of the gap and the mixing of their states. Barriers read from transistors can be far lower. Only pure Fe, Co and Ni have spin, and no charge density wave is looked for, though a contact's free top layer can relax into one. The sheet can shift one thin slab's work function by up to about 0.3 eV.", "caution": "Some of these results are doubtful; see the notes after them.", "definitions": "The electron barrier is the sheet's conduction edge less the Fermi level, and the hole barrier the Fermi level less its valence edge. The spacing is between the two facing planes of atoms. The work of separation parts the two without letting either relax.", "free_sheet": {"structure": "puckered", "lattice_A": [3.532, 4.607], "ionisation_energy_eV": 5.555, "electron_affinity_eV": 3.155}, "values": {"electron_barrier_eV": 0.98, "hole_barrier_eV": 1.42, "work_function_of_slab_underside_eV": 4.972, "vacuum_level_change_on_adding_sheet_eV": -0.59, "rigid_work_of_separation_J_per_m2": 1.081, "spacing_between_outer_planes_A": 2.298}, "cells": [{"contact_thickness": "5 planes", "contact_strains": [0.0092, -0.0211], "area_A2": 130.19, "weight": 0.5, "values": {"electron_barrier_eV": 0.987, "hole_barrier_eV": 1.413, "work_function_of_slab_underside_eV": 4.977, "vacuum_level_change_on_adding_sheet_eV": -0.587, "rigid_work_of_separation_J_per_m2": 1.086, "spacing_between_outer_planes_A": 2.3}, "largest_force_eV_per_A": 0.012, "structure_from_learned_potential": {"cell_A": [[3.532, 9.213, 0.0], [-10.597, 9.213, 0.0], [0.0, 0.0, 27.236]], "symbols": ["Ge", "Ge", "S", "S", "Ge", "Ge", "S", "S", "Ge", "Ge", "S", "S", "Ge", "Ge", "S", "S", "Ge", "Ge", "S", "S", "Ge", "Ge", "S", "S", "Ge", "Ge", "S", "S", "Ge", "Ge", "S", "S", "Cu", "Cu", "Cu", "Cu", "Cu", "Cu", "Cu", "Cu", "Cu", "Cu", "Cu", "Cu", "Cu", "Cu", "Cu", "Cu", "Cu", "Cu", "Cu", "Cu", "Cu", "Cu", "Cu", "Cu", "Cu", "Cu", "Cu", "Cu", "Cu", "Cu", "Cu", "Cu", "Cu", "Cu", "Cu", "Cu", "Cu", "Cu", "Cu", "Cu", "Cu", "Cu", "Cu", "Cu", "Cu", "Cu", "Cu", "Cu", "Cu", "Cu", "Cu", "Cu", "Cu", "Cu", "Cu", "Cu", "Cu", "Cu", "Cu", "Cu", "Cu", "Cu", "Cu", "Cu", "Cu", "Cu", "Cu", "Cu", "Cu", "Cu", "Cu", "Cu", "Cu", "Cu", "Cu", "Cu", "Cu", "Cu", "Cu", "Cu", "Cu", "Cu", "Cu", "Cu", "Cu", "Cu", "Cu", "Cu", "Cu", "Cu", "Cu", "Cu", "Cu", "Cu", "Cu", "Cu", "Cu", "Cu", "Cu", "Cu", "Cu", "Cu", "Cu", "Cu", "Cu", "Cu", "Cu", "Cu", "Cu", "Cu", "Cu", "Cu", "Cu", "Cu", "Cu", "Cu", "Cu", "Cu", "Cu", "Cu"], "positions_A": [[-7.94, 17.421, 17.431], [-6.183, 19.668, 20.236], [-7.953, 18.116, 19.859], [-6.203, 20.363, 17.872], [-7.959, 21.927, 17.49], [-6.206, 24.312, 20.162], [-7.949, 22.7, 19.859], [-6.208, 25.033, 17.785], [-4.424, 12.718, 17.488], [-2.666, 15.056, 20.191], [-4.444, 13.505, 19.819], [-2.681, 15.718, 17.826], [-4.409, 17.386, 17.398], [-2.692, 19.671, 20.182], [-4.438, 18.098, 19.831], [-2.687, 20.348, 17.818], [-4.483, 21.956, 17.42], [-2.658, 24.331, 20.133], [-4.424, 22.774, 19.781], [-2.654, 24.977, 17.752], [-0.937, 8.139, 17.5], [0.874, 10.469, 20.199], [-0.903, 8.898, 19.856], [0.874, 11.114, 17.818], [-0.898, 12.709, 17.427], [0.86, 15.023, 20.219], [-0.912, 13.472, 19.803], [0.89, 15.697, 17.88], [-0.894, 17.259, 17.497], [0.844, 19.664, 20.197], [-0.919, 18.094, 19.816], [0.856, 20.319, 17.831], [-0.072, -0.004, 15.266], [0.848, 2.269, 15.248], [-1.674, 1.937, 15.224], [1.76, 4.582, 15.273], [-0.777, 4.235, 15.239], [-3.286, 3.896, 15.217], [2.612, 6.905, 15.149], [0.15, 6.512, 15.263], [-2.384, 6.188, 15.281], [-4.884, 5.816, 15.225], [1.005, 8.839, 15.211], [-1.47, 8.49, 15.211], [-4.006, 8.15, 15.181], [-6.504, 7.711, 15.201], [-0.597, 10.774, 15.198], [-3.092, 10.431, 15.305], [-5.616, 10.039, 15.312], [-8.13, 9.58, 15.278], [-2.203, 12.719, 15.208], [-4.723, 12.351, 15.147], [-7.23, 11.905, 15.171], [-3.841, 14.609, 15.283], [-6.364, 14.229, 15.292], [-5.487, 16.505, 15.198], [-6.82, 17.019, 13.181], [-9.469, 10.109, 13.181], [2.159, 9.725, 13.181], [-8.586, 12.412, 13.181], [-0.491, 2.815, 13.181], [0.54, 11.645, 13.181], [-7.703, 14.716, 13.181], [0.392, 5.119, 13.181], [-2.11, 4.735, 13.181], [-4.612, 4.351, 13.181], [1.276, 7.422, 13.181], [-1.227, 7.038, 13.181], [-3.729, 6.654, 13.181], [-6.231, 6.27, 13.181], [-0.343, 9.341, 13.181], [-2.846, 8.958, 13.181], [-5.348, 8.574, 13.181], [-7.85, 8.19, 13.181], [-1.962, 11.261, 13.181], [-4.465, 10.877, 13.181], [-6.967, 10.493, 13.181], [-3.582, 13.18, 13.181], [-6.084, 12.796, 13.181], [-5.201, 15.1, 13.181], [-6.574, 15.612, 11.121], [-9.224, 8.702, 11.121], [2.404, 8.318, 11.121], [-8.341, 11.005, 11.121], [-0.245, 1.408, 11.121], [0.785, 10.237, 11.121], [-7.458, 13.308, 11.121], [0.638, 3.711, 11.121], [-1.864, 3.327, 11.121], [-0.834, 12.157, 11.121], [1.521, 6.014, 11.121], [-0.981, 5.63, 11.121], [-3.483, 5.246, 11.121], [-2.453, 14.076, 11.121], [-0.098, 7.934, 11.121], [-2.6, 7.55, 11.121], [-5.102, 7.166, 11.121], [-7.605, 6.782, 11.121], [-1.717, 9.853, 11.121], [-4.219, 9.469, 11.121], [-6.722, 9.085, 11.121], [-3.336, 11.773, 11.121], [-5.838, 11.389, 11.121], [-4.955, 13.692, 11.121], [-6.329, 14.204, 9.055], [-5.446, 16.507, 9.055], [-7.948, 16.124, 9.055], [-8.095, 9.597, 9.055], [0.0, 0.0, 9.055], [1.03, 8.83, 9.055], [-7.212, 11.901, 9.055], [0.883, 2.303, 9.055], [-1.619, 1.92, 9.055], [-0.589, 10.749, 9.055], [1.766, 4.607, 9.055], [-0.736, 4.223, 9.055], [-3.238, 3.839, 9.055], [-2.208, 12.668, 9.055], [0.147, 6.526, 9.055], [-2.355, 6.142, 9.055], [-4.857, 5.758, 9.055], [-3.827, 14.588, 9.055], [-1.472, 8.446, 9.055], [-3.974, 8.062, 9.055], [-6.476, 7.678, 9.055], [-3.091, 10.365, 9.055], [-5.593, 9.981, 9.055], [-4.71, 12.285, 9.055], [-6.084, 12.796, 7.0], [-5.201, 15.1, 7.0], [-7.703, 14.716, 7.0], [-7.85, 8.19, 7.0], [-6.82, 17.019, 7.0], [1.276, 7.422, 7.0], [-6.967, 10.493, 7.0], [-9.469, 10.109, 7.0], [2.159, 9.725, 7.0], [-0.343, 9.341, 7.0], [-8.586, 12.412, 7.0], [-0.491, 2.815, 7.0], [0.54, 11.645, 7.0], [-1.962, 11.261, 7.0], [0.392, 5.119, 7.0], [-2.11, 4.735, 7.0], [-4.612, 4.351, 7.0], [-3.582, 13.18, 7.0], [-1.227, 7.038, 7.0], [-3.729, 6.654, 7.0], [-6.231, 6.27, 7.0], [-2.846, 8.958, 7.0], [-5.348, 8.574, 7.0], [-4.465, 10.877, 7.0]]}, "structure_after_dft": {"cell_A": [[3.532, 9.213, 0.0], [-10.597, 9.213, 0.0], [0.0, 0.0, 27.236]], "symbols": ["Ge", "Ge", "S", "S", "Ge", "Ge", "S", "S", "Ge", "Ge", "S", "S", "Ge", "Ge", "S", "S", "Ge", "Ge", "S", "S", "Ge", "Ge", "S", "S", "Ge", "Ge", "S", "S", "Ge", "Ge", "S", "S", "Cu", "Cu", "Cu", "Cu", "Cu", "Cu", "Cu", "Cu", "Cu", "Cu", "Cu", "Cu", "Cu", "Cu", "Cu", "Cu", "Cu", "Cu", "Cu", "Cu", "Cu", "Cu", "Cu", "Cu", "Cu", "Cu", "Cu", "Cu", "Cu", "Cu", "Cu", "Cu", "Cu", "Cu", "Cu", "Cu", "Cu", "Cu", "Cu", "Cu", "Cu", "Cu", "Cu", "Cu", "Cu", "Cu", "Cu", "Cu", "Cu", "Cu", "Cu", "Cu", "Cu", "Cu", "Cu", "Cu", "Cu", "Cu", "Cu", "Cu", "Cu", "Cu", "Cu", "Cu", "Cu", "Cu", "Cu", "Cu", "Cu", "Cu", "Cu", "Cu", "Cu", "Cu", "Cu", "Cu", "Cu", "Cu", "Cu", "Cu", "Cu", "Cu", "Cu", "Cu", "Cu", "Cu", "Cu", "Cu", "Cu", "Cu", "Cu", "Cu", "Cu", "Cu", "Cu", "Cu", "Cu", "Cu", "Cu", "Cu", "Cu", "Cu", "Cu", "Cu", "Cu", "Cu", "Cu", "Cu", "Cu", "Cu", "Cu", "Cu", "Cu", "Cu", "Cu", "Cu", "Cu", "Cu", "Cu", "Cu"], "positions_A": [[-7.955, 17.461, 17.495], [-6.195, 19.677, 20.296], [-7.956, 18.107, 19.969], [-6.207, 20.35, 17.87], [-7.971, 21.928, 17.525], [-6.208, 24.323, 20.189], [-7.945, 22.705, 19.926], [-6.204, 25.035, 17.784], [-4.454, 12.68, 17.556], [-2.66, 15.061, 20.203], [-4.452, 13.516, 19.875], [-2.69, 15.751, 17.824], [-4.416, 17.462, 17.482], [-2.683, 19.661, 20.281], [-4.448, 18.102, 19.986], [-2.704, 20.321, 17.902], [-4.48, 21.955, 17.476], [-2.663, 24.345, 20.161], [-4.428, 22.778, 19.852], [-2.658, 25.028, 17.766], [-0.949, 8.151, 17.541], [0.871, 10.46, 20.276], [-0.904, 8.885, 19.954], [0.882, 11.078, 17.868], [-0.891, 12.661, 17.459], [0.858, 15.024, 20.239], [-0.92, 13.468, 19.847], [0.887, 15.684, 17.872], [-0.876, 17.283, 17.548], [0.854, 19.656, 20.263], [-0.916, 18.08, 19.902], [0.848, 20.302, 17.873], [-0.071, -0.019, 15.227], [0.842, 2.26, 15.242], [-1.677, 1.941, 15.206], [1.751, 4.572, 15.24], [-0.775, 4.228, 15.223], [-3.288, 3.896, 15.2], [2.607, 6.904, 15.155], [0.146, 6.52, 15.245], [-2.392, 6.201, 15.27], [-4.888, 5.827, 15.199], [1.003, 8.842, 15.185], [-1.473, 8.49, 15.198], [-4.006, 8.153, 15.182], [-6.51, 7.713, 15.189], [-0.601, 10.784, 15.178], [-3.096, 10.443, 15.265], [-5.621, 10.046, 15.242], [-8.132, 9.568, 15.235], [-2.205, 12.726, 15.188], [-4.721, 12.352, 15.166], [-7.239, 11.904, 15.173], [-3.839, 14.617, 15.218], [-6.367, 14.217, 15.227], [-5.495, 16.497, 15.201], [-6.82, 17.019, 13.163], [-9.469, 10.109, 13.163], [2.159, 9.725, 13.163], [-8.586, 12.412, 13.163], [-0.491, 2.815, 13.163], [0.54, 11.645, 13.163], [-7.703, 14.716, 13.163], [0.392, 5.119, 13.163], [-2.11, 4.735, 13.163], [-4.612, 4.351, 13.163], [1.276, 7.422, 13.163], [-1.227, 7.038, 13.163], [-3.729, 6.654, 13.163], [-6.231, 6.27, 13.163], [-0.343, 9.341, 13.163], [-2.846, 8.958, 13.163], [-5.348, 8.574, 13.163], [-7.85, 8.19, 13.163], [-1.962, 11.261, 13.163], [-4.465, 10.877, 13.163], [-6.967, 10.493, 13.163], [-3.582, 13.18, 13.163], [-6.084, 12.796, 13.163], [-5.201, 15.1, 13.163], [-6.574, 15.612, 11.108], [-9.224, 8.702, 11.108], [2.404, 8.318, 11.108], [-8.341, 11.005, 11.108], [-0.245, 1.408, 11.108], [0.785, 10.237, 11.108], [-7.458, 13.308, 11.108], [0.638, 3.711, 11.108], [-1.864, 3.327, 11.108], [-0.834, 12.157, 11.108], [1.521, 6.014, 11.108], [-0.981, 5.63, 11.108], [-3.483, 5.246, 11.108], [-2.453, 14.076, 11.108], [-0.098, 7.934, 11.108], [-2.6, 7.55, 11.108], [-5.102, 7.166, 11.108], [-7.605, 6.782, 11.108], [-1.717, 9.853, 11.108], [-4.219, 9.469, 11.108], [-6.722, 9.085, 11.108], [-3.336, 11.773, 11.108], [-5.838, 11.389, 11.108], [-4.955, 13.692, 11.108], [-6.329, 14.204, 9.051], [-5.446, 16.507, 9.051], [-7.948, 16.124, 9.051], [-8.095, 9.597, 9.051], [0.0, 0.0, 9.051], [1.03, 8.83, 9.051], [-7.212, 11.901, 9.051], [0.883, 2.303, 9.051], [-1.619, 1.92, 9.051], [-0.589, 10.749, 9.051], [1.766, 4.607, 9.051], [-0.736, 4.223, 9.051], [-3.238, 3.839, 9.051], [-2.208, 12.668, 9.051], [0.147, 6.526, 9.051], [-2.355, 6.142, 9.051], [-4.857, 5.758, 9.051], [-3.827, 14.588, 9.051], [-1.472, 8.446, 9.051], [-3.974, 8.062, 9.051], [-6.476, 7.678, 9.051], [-3.091, 10.365, 9.051], [-5.593, 9.981, 9.051], [-4.71, 12.285, 9.051], [-6.084, 12.796, 7.004], [-5.201, 15.1, 7.004], [-7.703, 14.716, 7.004], [-7.85, 8.19, 7.004], [-6.82, 17.019, 7.004], [1.276, 7.422, 7.004], [-6.967, 10.493, 7.004], [-9.469, 10.109, 7.004], [2.159, 9.725, 7.004], [-0.343, 9.341, 7.004], [-8.586, 12.412, 7.004], [-0.491, 2.815, 7.004], [0.54, 11.645, 7.004], [-1.962, 11.261, 7.004], [0.392, 5.119, 7.004], [-2.11, 4.735, 7.004], [-4.612, 4.351, 7.004], [-3.582, 13.18, 7.004], [-1.227, 7.038, 7.004], [-3.729, 6.654, 7.004], [-6.231, 6.27, 7.004], [-2.846, 8.958, 7.004], [-5.348, 8.574, 7.004], [-4.465, 10.877, 7.004]]}}, {"contact_thickness": "6 planes", "contact_strains": [0.0092, -0.0211], "area_A2": 130.19, "weight": 0.5, "values": {"electron_barrier_eV": 0.973, "hole_barrier_eV": 1.427, "work_function_of_slab_underside_eV": 4.966, "vacuum_level_change_on_adding_sheet_eV": -0.593, "rigid_work_of_separation_J_per_m2": 1.075, "spacing_between_outer_planes_A": 2.297}, "largest_force_eV_per_A": 0.025, "structure_from_learned_potential": {"cell_A": [[3.532, 9.213, 0.0], [-10.597, 9.213, 0.0], [0.0, 0.0, 29.303]], "symbols": ["Ge", "Ge", "S", "S", "Ge", "Ge", "S", "S", "Ge", "Ge", "S", "S", "Ge", "Ge", "S", "S", "Ge", "Ge", "S", "S", "Ge", "Ge", "S", "S", "Ge", "Ge", "S", "S", "Ge", "Ge", "S", "S", "Cu", "Cu", "Cu", "Cu", "Cu", "Cu", "Cu", "Cu", "Cu", "Cu", "Cu", "Cu", "Cu", "Cu", "Cu", "Cu", "Cu", "Cu", "Cu", "Cu", "Cu", "Cu", "Cu", "Cu", "Cu", "Cu", "Cu", "Cu", "Cu", "Cu", "Cu", "Cu", "Cu", "Cu", "Cu", "Cu", "Cu", "Cu", "Cu", "Cu", "Cu", "Cu", "Cu", "Cu", "Cu", "Cu", "Cu", "Cu", "Cu", "Cu", "Cu", "Cu", "Cu", "Cu", "Cu", "Cu", "Cu", "Cu", "Cu", "Cu", "Cu", "Cu", "Cu", "Cu", "Cu", "Cu", "Cu", "Cu", "Cu", "Cu", "Cu", "Cu", "Cu", "Cu", "Cu", "Cu", "Cu", "Cu", "Cu", "Cu", "Cu", "Cu", "Cu", "Cu", "Cu", "Cu", "Cu", "Cu", "Cu", "Cu", "Cu", "Cu", "Cu", "Cu", "Cu", "Cu", "Cu", "Cu", "Cu", "Cu", "Cu", "Cu", "Cu", "Cu", "Cu", "Cu", "Cu", "Cu", "Cu", "Cu", "Cu", "Cu", "Cu", "Cu", "Cu", "Cu", "Cu", "Cu", "Cu", "Cu", "Cu", "Cu", "Cu", "Cu", "Cu", "Cu", "Cu", "Cu", "Cu", "Cu", "Cu", "Cu", "Cu", "Cu", "Cu", "Cu", "Cu", "Cu", "Cu", "Cu", "Cu", "Cu", "Cu", "Cu"], "positions_A": [[-4.405, 17.367, 19.477], [-2.68, 19.654, 22.266], [-4.428, 18.084, 21.906], [-2.672, 20.324, 19.905], [-4.464, 21.935, 19.501], [-2.645, 24.301, 22.228], [-4.412, 22.744, 21.866], [-2.635, 24.943, 19.848], [-0.892, 12.702, 19.5], [0.868, 15.014, 22.296], [-0.901, 13.463, 21.877], [0.899, 15.684, 19.956], [-0.881, 17.253, 19.579], [0.865, 19.648, 22.272], [-0.902, 18.078, 21.902], [0.869, 20.304, 19.907], [-0.881, 21.911, 19.571], [0.877, 24.258, 22.267], [-0.894, 22.696, 21.906], [0.863, 24.922, 19.901], [2.673, 8.154, 19.502], [4.418, 10.434, 22.303], [2.654, 8.881, 21.919], [4.401, 11.14, 19.941], [2.648, 12.714, 19.569], [4.405, 15.072, 22.249], [2.653, 13.47, 21.944], [4.4, 15.779, 19.87], [2.616, 17.324, 19.571], [4.422, 19.664, 22.256], [2.648, 18.092, 21.923], [4.417, 20.32, 19.873], [-0.073, -0.01, 17.348], [0.846, 2.264, 17.327], [-1.675, 1.933, 17.304], [1.758, 4.58, 17.352], [-0.777, 4.232, 17.314], [-3.284, 3.898, 17.29], [2.609, 6.903, 17.22], [0.148, 6.51, 17.333], [-2.383, 6.189, 17.356], [-4.883, 5.82, 17.303], [1.002, 8.837, 17.289], [-1.47, 8.489, 17.289], [-4.005, 8.153, 17.26], [-6.503, 7.714, 17.278], [-0.597, 10.775, 17.273], [-3.091, 10.433, 17.374], [-5.616, 10.043, 17.379], [-8.129, 9.579, 17.355], [-2.203, 12.724, 17.284], [-4.723, 12.355, 17.227], [-7.233, 11.907, 17.244], [-3.84, 14.613, 17.351], [-6.365, 14.23, 17.364], [-5.486, 16.505, 17.273], [-6.82, 17.019, 15.256], [-9.469, 10.109, 15.256], [2.159, 9.725, 15.256], [-8.586, 12.412, 15.256], [-0.491, 2.815, 15.256], [0.54, 11.645, 15.256], [-7.703, 14.716, 15.256], [0.392, 5.119, 15.256], [-2.11, 4.735, 15.256], [-4.612, 4.351, 15.256], [1.276, 7.422, 15.256], [-1.227, 7.038, 15.256], [-3.729, 6.654, 15.256], [-6.231, 6.27, 15.256], [-0.343, 9.341, 15.256], [-2.846, 8.958, 15.256], [-5.348, 8.574, 15.256], [-7.85, 8.19, 15.256], [-1.962, 11.261, 15.256], [-4.465, 10.877, 15.256], [-6.967, 10.493, 15.256], [-3.582, 13.18, 15.256], [-6.084, 12.796, 15.256], [-5.201, 15.1, 15.256], [-6.574, 15.612, 13.192], [-9.224, 8.702, 13.192], [2.404, 8.318, 13.192], [-8.341, 11.005, 13.192], [-0.245, 1.408, 13.192], [0.785, 10.237, 13.192], [-7.458, 13.308, 13.192], [0.638, 3.711, 13.192], [-1.864, 3.327, 13.192], [-0.834, 12.157, 13.192], [1.521, 6.014, 13.192], [-0.981, 5.63, 13.192], [-3.483, 5.246, 13.192], [-2.453, 14.076, 13.192], [-0.098, 7.934, 13.192], [-2.6, 7.55, 13.192], [-5.102, 7.166, 13.192], [-7.605, 6.782, 13.192], [-1.717, 9.853, 13.192], [-4.219, 9.469, 13.192], [-6.722, 9.085, 13.192], [-3.336, 11.773, 13.192], [-5.838, 11.389, 13.192], [-4.955, 13.692, 13.192], [-6.329, 14.204, 11.121], [-5.446, 16.507, 11.121], [-7.948, 16.124, 11.121], [-8.095, 9.597, 11.121], [0.0, 0.0, 11.121], [1.03, 8.83, 11.121], [-7.212, 11.901, 11.121], [0.883, 2.303, 11.121], [-1.619, 1.92, 11.121], [-0.589, 10.749, 11.121], [1.766, 4.607, 11.121], [-0.736, 4.223, 11.121], [-3.238, 3.839, 11.121], [-2.208, 12.668, 11.121], [0.147, 6.526, 11.121], [-2.355, 6.142, 11.121], [-4.857, 5.758, 11.121], [-3.827, 14.588, 11.121], [-1.472, 8.446, 11.121], [-3.974, 8.062, 11.121], [-6.476, 7.678, 11.121], [-3.091, 10.365, 11.121], [-5.593, 9.981, 11.121], [-4.71, 12.285, 11.121], [-6.084, 12.796, 9.055], [-5.201, 15.1, 9.055], [-7.703, 14.716, 9.055], [-7.85, 8.19, 9.055], [-6.82, 17.019, 9.055], [1.276, 7.422, 9.055], [-6.967, 10.493, 9.055], [-9.469, 10.109, 9.055], [2.159, 9.725, 9.055], [-0.343, 9.341, 9.055], [-8.586, 12.412, 9.055], [-0.491, 2.815, 9.055], [0.54, 11.645, 9.055], [-1.962, 11.261, 9.055], [0.392, 5.119, 9.055], [-2.11, 4.735, 9.055], [-4.612, 4.351, 9.055], [-3.582, 13.18, 9.055], [-1.227, 7.038, 9.055], [-3.729, 6.654, 9.055], [-6.231, 6.27, 9.055], [-2.846, 8.958, 9.055], [-5.348, 8.574, 9.055], [-4.465, 10.877, 9.055], [-5.838, 11.389, 7.0], [-4.955, 13.692, 7.0], [-7.458, 13.308, 7.0], [-7.605, 6.782, 7.0], [-6.574, 15.612, 7.0], [1.521, 6.014, 7.0], [-6.722, 9.085, 7.0], [-9.224, 8.702, 7.0], [2.404, 8.318, 7.0], [-0.098, 7.934, 7.0], [-8.341, 11.005, 7.0], [-0.245, 1.408, 7.0], [0.785, 10.237, 7.0], [-1.717, 9.853, 7.0], [0.638, 3.711, 7.0], [-1.864, 3.327, 7.0], [-0.834, 12.157, 7.0], [-3.336, 11.773, 7.0], [-0.981, 5.63, 7.0], [-3.483, 5.246, 7.0], [-2.453, 14.076, 7.0], [-2.6, 7.55, 7.0], [-5.102, 7.166, 7.0], [-4.219, 9.469, 7.0]]}, "structure_after_dft": {"cell_A": [[3.532, 9.213, 0.0], [-10.597, 9.213, 0.0], [0.0, 0.0, 29.303]], "symbols": ["Ge", "Ge", "S", "S", "Ge", "Ge", "S", "S", "Ge", "Ge", "S", "S", "Ge", "Ge", "S", "S", "Ge", "Ge", "S", "S", "Ge", "Ge", "S", "S", "Ge", "Ge", "S", "S", "Ge", "Ge", "S", "S", "Cu", "Cu", "Cu", "Cu", "Cu", "Cu", "Cu", "Cu", "Cu", "Cu", "Cu", "Cu", "Cu", "Cu", "Cu", "Cu", "Cu", "Cu", "Cu", "Cu", "Cu", "Cu", "Cu", "Cu", "Cu", "Cu", "Cu", "Cu", "Cu", "Cu", "Cu", "Cu", "Cu", "Cu", "Cu", "Cu", "Cu", "Cu", "Cu", "Cu", "Cu", "Cu", "Cu", "Cu", "Cu", "Cu", "Cu", "Cu", "Cu", "Cu", "Cu", "Cu", "Cu", "Cu", "Cu", "Cu", "Cu", "Cu", "Cu", "Cu", "Cu", "Cu", "Cu", "Cu", "Cu", "Cu", "Cu", "Cu", "Cu", "Cu", "Cu", "Cu", "Cu", "Cu", "Cu", "Cu", "Cu", "Cu", "Cu", "Cu", "Cu", "Cu", "Cu", "Cu", "Cu", "Cu", "Cu", "Cu", "Cu", "Cu", "Cu", "Cu", "Cu", "Cu", "Cu", "Cu", "Cu", "Cu", "Cu", "Cu", "Cu", "Cu", "Cu", "Cu", "Cu", "Cu", "Cu", "Cu", "Cu", "Cu", "Cu", "Cu", "Cu", "Cu", "Cu", "Cu", "Cu", "Cu", "Cu", "Cu", "Cu", "Cu", "Cu", "Cu", "Cu", "Cu", "Cu", "Cu", "Cu", "Cu", "Cu", "Cu", "Cu", "Cu", "Cu", "Cu", "Cu", "Cu", "Cu", "Cu", "Cu", "Cu", "Cu", "Cu"], "positions_A": [[-4.405, 17.407, 19.544], [-2.674, 19.648, 22.329], [-4.434, 18.088, 22.022], [-2.689, 20.323, 19.95], [-4.465, 21.968, 19.561], [-2.651, 24.319, 22.276], [-4.416, 22.755, 21.964], [-2.648, 24.982, 19.87], [-0.875, 12.659, 19.537], [0.869, 15.004, 22.332], [-0.904, 13.444, 21.938], [0.898, 15.66, 19.956], [-0.866, 17.247, 19.622], [0.866, 19.645, 22.321], [-0.902, 18.068, 21.958], [0.861, 20.297, 19.928], [-0.902, 21.907, 19.634], [0.885, 24.247, 22.309], [-0.905, 22.705, 21.979], [0.857, 24.928, 19.924], [2.662, 8.198, 19.568], [4.412, 10.446, 22.35], [2.655, 8.875, 22.028], [4.402, 11.135, 19.93], [2.64, 12.718, 19.606], [4.4, 15.088, 22.291], [2.665, 13.471, 22.022], [4.404, 15.785, 19.872], [2.602, 17.332, 19.612], [4.418, 19.657, 22.338], [2.643, 18.086, 22.02], [4.427, 20.284, 19.928], [-0.074, -0.021, 17.31], [0.838, 2.262, 17.324], [-1.682, 1.94, 17.286], [1.746, 4.574, 17.313], [-0.778, 4.228, 17.299], [-3.292, 3.895, 17.276], [2.602, 6.907, 17.23], [0.139, 6.52, 17.319], [-2.396, 6.199, 17.344], [-4.892, 5.828, 17.273], [0.997, 8.842, 17.265], [-1.478, 8.487, 17.278], [-4.011, 8.152, 17.261], [-6.514, 7.716, 17.264], [-0.606, 10.784, 17.252], [-3.1, 10.443, 17.347], [-5.627, 10.05, 17.333], [-8.136, 9.571, 17.311], [-2.211, 12.727, 17.266], [-4.727, 12.354, 17.243], [-7.243, 11.909, 17.25], [-3.844, 14.618, 17.298], [-6.372, 14.221, 17.311], [-5.496, 16.5, 17.276], [-6.82, 17.019, 15.236], [-9.469, 10.109, 15.236], [2.159, 9.725, 15.236], [-8.586, 12.412, 15.236], [-0.491, 2.815, 15.236], [0.54, 11.645, 15.236], [-7.703, 14.716, 15.236], [0.392, 5.119, 15.236], [-2.11, 4.735, 15.236], [-4.612, 4.351, 15.236], [1.276, 7.422, 15.236], [-1.227, 7.038, 15.236], [-3.729, 6.654, 15.236], [-6.231, 6.27, 15.236], [-0.343, 9.341, 15.236], [-2.846, 8.958, 15.236], [-5.348, 8.574, 15.236], [-7.85, 8.19, 15.236], [-1.962, 11.261, 15.236], [-4.465, 10.877, 15.236], [-6.967, 10.493, 15.236], [-3.582, 13.18, 15.236], [-6.084, 12.796, 15.236], [-5.201, 15.1, 15.236], [-6.574, 15.612, 13.177], [-9.224, 8.702, 13.177], [2.404, 8.318, 13.177], [-8.341, 11.005, 13.177], [-0.245, 1.408, 13.177], [0.785, 10.237, 13.177], [-7.458, 13.308, 13.177], [0.638, 3.711, 13.177], [-1.864, 3.327, 13.177], [-0.834, 12.157, 13.177], [1.521, 6.014, 13.177], [-0.981, 5.63, 13.177], [-3.483, 5.246, 13.177], [-2.453, 14.076, 13.177], [-0.098, 7.934, 13.177], [-2.6, 7.55, 13.177], [-5.102, 7.166, 13.177], [-7.605, 6.782, 13.177], [-1.717, 9.853, 13.177], [-4.219, 9.469, 13.177], [-6.722, 9.085, 13.177], [-3.336, 11.773, 13.177], [-5.838, 11.389, 13.177], [-4.955, 13.692, 13.177], [-6.329, 14.204, 11.117], [-5.446, 16.507, 11.117], [-7.948, 16.124, 11.117], [-8.095, 9.597, 11.117], [0.0, 0.0, 11.117], [1.03, 8.83, 11.117], [-7.212, 11.901, 11.117], [0.883, 2.303, 11.117], [-1.619, 1.92, 11.117], [-0.589, 10.749, 11.117], [1.766, 4.607, 11.117], [-0.736, 4.223, 11.117], [-3.238, 3.839, 11.117], [-2.208, 12.668, 11.117], [0.147, 6.526, 11.117], [-2.355, 6.142, 11.117], [-4.857, 5.758, 11.117], [-3.827, 14.588, 11.117], [-1.472, 8.446, 11.117], [-3.974, 8.062, 11.117], [-6.476, 7.678, 11.117], [-3.091, 10.365, 11.117], [-5.593, 9.981, 11.117], [-4.71, 12.285, 11.117], [-6.084, 12.796, 9.057], [-5.201, 15.1, 9.057], [-7.703, 14.716, 9.057], [-7.85, 8.19, 9.057], [-6.82, 17.019, 9.057], [1.276, 7.422, 9.057], [-6.967, 10.493, 9.057], [-9.469, 10.109, 9.057], [2.159, 9.725, 9.057], [-0.343, 9.341, 9.057], [-8.586, 12.412, 9.057], [-0.491, 2.815, 9.057], [0.54, 11.645, 9.057], [-1.962, 11.261, 9.057], [0.392, 5.119, 9.057], [-2.11, 4.735, 9.057], [-4.612, 4.351, 9.057], [-3.582, 13.18, 9.057], [-1.227, 7.038, 9.057], [-3.729, 6.654, 9.057], [-6.231, 6.27, 9.057], [-2.846, 8.958, 9.057], [-5.348, 8.574, 9.057], [-4.465, 10.877, 9.057], [-5.838, 11.389, 7.005], [-4.955, 13.692, 7.005], [-7.458, 13.308, 7.005], [-7.605, 6.782, 7.005], [-6.574, 15.612, 7.005], [1.521, 6.014, 7.005], [-6.722, 9.085, 7.005], [-9.224, 8.702, 7.005], [2.404, 8.318, 7.005], [-0.098, 7.934, 7.005], [-8.341, 11.005, 7.005], [-0.245, 1.408, 7.005], [0.785, 10.237, 7.005], [-1.717, 9.853, 7.005], [0.638, 3.711, 7.005], [-1.864, 3.327, 7.005], [-0.834, 12.157, 7.005], [-3.336, 11.773, 7.005], [-0.981, 5.63, 7.005], [-3.483, 5.246, 7.005], [-2.453, 14.076, 7.005], [-2.6, 7.55, 7.005], [-5.102, 7.166, 7.005], [-4.219, 9.469, 7.005]]}}], "notes_on_the_results": {"notes": ["the sheet is chemically bound, by over 1 J/m², so mixed states may lie in its gap, and the barriers only say where the free sheet's edges would lie"]}, "run_times": ["starting structure from the learned potential PET-MAD, 2 runs (152 to 176 atoms): 74 to 120 s each on 16 vCPUs (AMD EPYC).", "r²SCAN+rVV10 relaxation in our DFT code, 2 runs (152 to 176 atoms): 874 to 1,137 s each on 60 vCPUs (AMD EPYC).", "r²SCAN+rVV10 single point in our DFT code, 2 runs (152 to 176 atoms): 323 to 387 s each on 60 vCPUs (AMD EPYC, Intel Xeon).", "r²SCAN+rVV10 single points on the whole and its two parts in our DFT code, 2 runs (152 to 176 atoms): 299 to 369 s each on 60 vCPUs (AMD EPYC)."]}